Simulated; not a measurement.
{"formula": "ZnP4", "space_group": "P4_12_12", "property": "phonon spectrum", "method": {"name": "harmonic phonons by finite displacements in r²SCAN", "program": "Our DFT code for the forces and phonopy 4.13 for the interpolation, with our own scripts for the force constants and sums", "known_error": "In our tests of r²SCAN, 11 of 136 crystals with a measured structure had an imaginary mode, and in 7 crystals whose lowest mode was at 20i to 73i cm⁻¹, VASP's lay within 9 cm⁻¹ of it."}, "notes": ["The force constants are from frozen waves at 8 distinct wavevectors, on a superlattice that is at least 14 Å across.", "The LO–TO splitting is from Born charges and ε∞ found by perturbation theory in our DFT code with r²SCAN.", "The zone's boundary is listed only where a wave doubles the cell.", "The dispersion's lines are in the reciprocal axes of the conventional cell, and run from Γ up to the wave that doubles the primitive cell. A point with * is interpolated, which is least sure for the lowest branches, and can make a real mode imaginary. At ζ = 0 the longitudinal modes have their shift for that direction.", "A negative frequency is an imaginary one.", "The remaining notes are on the crystal's structure and ground state.", "The gap in r²SCAN is typically 20 to 30% too narrow, by our tests."], "caution": "Some of these results are doubtful; see the notes after them.", "structure": {"cell": {"a": 5.021, "c": 14.531}, "sites": [["Zn", "4a", 0.1969, 0.1969, 0], ["P", "8b", 0.0122, 0.8988, 0.1251], ["P", "8b", 0.0748, 0.6813, 0.799]], "relaxed_in": "r²SCAN", "starting_structure": "a calculated one from the Materials Project"}, "values": {"has_imaginary_modes": true, "most_imaginary_frequency_cm-1": -26, "most_imaginary_at": "Γ", "highest_frequency_cm-1": 480, "optical_frequencies_at_gamma_cm-1": [-26, 23, 23, 33, 65, 73, 74, 107, 108, 108, 121, 122, 128, 128, 131, 150, 150, 166, 166, 168, 178, 204, 204, 219, 240, 241, 250, 250, 259, 271, 271, 272, 275, 285, 288, 295, 295, 399, 401, 401, 403, 423, 425, 425, 428, 443, 447, 447, 451, 464, 464, 464, 468, 474, 477, 478, 478], "frequencies_at_zone_boundary_cm-1": {"M": [-19, -19, 18, 18, 82, 82, 95, 95, 97, 97, 102, 102, 132, 132, 139, 139, 149, 149, 155, 155, 168, 168, 175, 175, 203, 203, 205, 205, 226, 226, 227, 227, 289, 289, 291, 291, 304, 304, 304, 304, 412, 412, 422, 422, 426, 426, 427, 427, 427, 427, 430, 430, 469, 469, 470, 470, 471, 471, 475, 475], "Z": [-17, -17, 29, 29, 40, 40, 44, 44, 72, 72, 108, 108, 117, 117, 124, 124, 132, 132, 146, 146, 160, 160, 178, 178, 215, 215, 224, 224, 248, 248, 250, 250, 272, 272, 274, 274, 292, 292, 295, 295, 400, 400, 402, 402, 424, 424, 426, 426, 444, 444, 451, 451, 463, 463, 467, 467, 476, 476, 477, 477], "A": [-6, -6, -6, -6, 88, 88, 88, 88, 100, 100, 100, 100, 132, 132, 132, 132, 161, 161, 161, 161, 167, 167, 167, 167, 204, 204, 204, 204, 227, 227, 227, 227, 290, 290, 290, 290, 304, 304, 304, 304, 416, 416, 416, 416, 427, 427, 427, 427, 429, 429, 429, 429, 469, 469, 469, 469, 473, 473, 473, 473], "X": [23, 23, 46, 46, 83, 83, 97, 97, 104, 104, 118, 118, 124, 124, 132, 132, 162, 162, 169, 169, 177, 177, 189, 189, 217, 217, 227, 227, 237, 237, 254, 254, 272, 272, 276, 276, 281, 281, 284, 284, 391, 391, 413, 413, 413, 413, 423, 423, 427, 427, 434, 434, 463, 463, 473, 473, 476, 476, 480, 480], "R": [23, 23, 46, 46, 87, 87, 91, 91, 104, 104, 120, 120, 127, 127, 130, 130, 161, 161, 169, 169, 176, 176, 192, 192, 220, 220, 222, 222, 238, 238, 253, 253, 273, 273, 275, 275, 280, 280, 285, 285, 391, 391, 413, 413, 413, 413, 423, 423, 426, 426, 434, 434, 463, 463, 473, 473, 475, 475, 480, 480]}, "dispersion_cm-1": {"(ζ, 0, 0)": {"ζ = 0": [-26, 0, 0, 0, 23, 33, 47, 65, 73, 74, 107, 108, 109, 121, 122, 128, 131, 143, 150, 152, 166, 166, 168, 179, 204, 205, 219, 240, 241, 250, 251, 259, 271, 272, 272, 275, 285, 288, 295, 295, 399, 401, 401, 403, 423, 425, 425, 428, 443, 447, 447, 451, 464, 464, 466, 468, 474, 477, 478, 478], "ζ = 1/4*": [-9, 20, 38, 46, 51, 69, 81, 84, 95, 99, 110, 114, 115, 121, 126, 129, 142, 146, 156, 164, 171, 177, 179, 185, 196, 208, 228, 235, 241, 242, 254, 256, 269, 273, 277, 279, 281, 286, 287, 287, 397, 397, 402, 403, 422, 422, 426, 426, 435, 436, 441, 443, 464, 464, 468, 470, 476, 477, 478, 480], "ζ = 1/2": [23, 23, 46, 46, 83, 83, 97, 97, 104, 104, 118, 118, 124, 124, 132, 132, 162, 162, 169, 169, 177, 177, 189, 189, 217, 217, 227, 227, 237, 237, 254, 254, 272, 272, 276, 276, 281, 281, 284, 284, 391, 391, 413, 413, 413, 413, 423, 423, 427, 427, 434, 434, 463, 463, 473, 473, 476, 476, 480, 480]}, "(ζ, ζ, 0)": {"ζ = 0": [-26, 0, 0, 0, 23, 33, 47, 65, 73, 74, 107, 108, 109, 121, 122, 128, 131, 143, 150, 152, 166, 166, 168, 179, 204, 205, 219, 240, 241, 250, 251, 259, 271, 272, 272, 275, 285, 288, 295, 295, 399, 401, 401, 403, 423, 425, 425, 428, 443, 447, 447, 451, 464, 464, 466, 468, 474, 477, 478, 478], "ζ = 1/4": [-15, 14, 36, 42, 67, 73, 81, 86, 97, 103, 115, 116, 121, 127, 131, 134, 142, 147, 149, 166, 169, 177, 183, 192, 200, 206, 225, 229, 235, 240, 242, 248, 275, 276, 281, 284, 286, 288, 293, 294, 399, 400, 404, 404, 422, 424, 425, 427, 433, 434, 438, 439, 465, 465, 468, 468, 475, 476, 478, 479], "ζ = 1/2": [-19, -19, 18, 18, 82, 82, 95, 95, 97, 97, 102, 102, 132, 132, 139, 139, 149, 149, 155, 155, 168, 168, 175, 175, 203, 203, 205, 205, 226, 226, 227, 227, 289, 289, 291, 291, 304, 304, 304, 304, 412, 412, 422, 422, 426, 426, 427, 427, 427, 427, 430, 430, 469, 469, 470, 470, 471, 471, 475, 475]}, "(0, 0, ζ)": {"ζ = 0": [-26, 0, 0, 0, 23, 23, 33, 65, 73, 74, 108, 108, 110, 121, 128, 128, 131, 132, 150, 150, 166, 166, 168, 179, 204, 204, 219, 240, 241, 250, 250, 259, 271, 271, 272, 275, 288, 294, 295, 295, 399, 401, 401, 403, 423, 425, 425, 428, 443, 447, 447, 453, 464, 464, 464, 468, 474, 477, 478, 478], "ζ = 1/4*": [-24, 5, 19, 23, 31, 32, 36, 56, 60, 92, 96, 112, 113, 122, 122, 128, 129, 138, 143, 153, 154, 165, 176, 178, 205, 213, 219, 234, 245, 249, 250, 255, 271, 272, 272, 275, 290, 294, 294, 295, 399, 400, 402, 403, 424, 425, 426, 427, 443, 445, 449, 453, 463, 463, 465, 467, 475, 477, 478, 478], "ζ = 1/2": [-17, -17, 29, 29, 40, 40, 44, 44, 72, 72, 108, 108, 117, 117, 124, 124, 132, 132, 146, 146, 160, 160, 178, 178, 215, 215, 224, 224, 248, 248, 250, 250, 272, 272, 274, 274, 292, 292, 295, 295, 400, 400, 402, 402, 424, 424, 426, 426, 444, 444, 451, 451, 463, 463, 467, 467, 476, 476, 477, 477]}}, "density_of_states": {"bin_width_cm-1": 25, "percent_of_modes": [3, 3, 2, 6, 8, 6, 7, 4, 5, 6, 3, 11, 1, 0, 0, 2, 9, 9, 8, 5], "percent_imaginary": 0.9}, "mean_frequency_cm-1": null, "zero_point_energy_meV_per_atom": null, "vibrational_entropy_J_per_K_mol_atoms": null, "isochoric_heat_capacity_J_per_K_mol_atoms": null}, "ground_state": {"method": "r²SCAN", "program": "our DFT code", "energy_above_hull_meV_per_atom": 57, "magnetic_order": "none"}, "notes_on_the_results": {"notes": ["There are imaginary modes at 5 of the 8 wavevectors that were calculated. The lowest calculated mode is 26i cm⁻¹ at Γ. It has 98% of its kinetic energy on Zn, and moves the atoms mostly perpendicular to c. Zn moves furthest. So the crystal would distort at 0 K, unless zero-point motion prevents it. Heat can make such a structure stable, which harmonic phonons can't show.", "The optical frequencies at Γ are without the shift of the longitudinal modes, which takes none above the highest.", "The sums over the modes don't count as values, since they need every mode to be real. With every imaginary mode, which is 0.9% of all, taken as a real one of the same size, the sums over the zone give a mean frequency of 260 cm⁻¹, a zero-point energy of 48.4 meV per atom, and at 298 K an entropy of 27.4 and a heat capacity of 21.3 J/(K·mol of atoms). The lowest gap in the spectrum runs from 259 to 269 cm⁻¹."]}, "run_times": {"this_property": ["Our DFT code, r²SCAN single point (20 atoms, 128 k-points): 34 s on 4 vCPUs (AMD EPYC).", "Our DFT code, r²SCAN single point, 40 runs: from 17 s (20 atoms, 128 k-points) to 52 s (40 atoms, 64 k-points) on 16 vCPUs (AMD EPYC), summing to 23 min.", "Our DFT code, r²SCAN single point, 61 runs: from 21 s (40 atoms, 64 k-points) to 2.2 min (80 atoms, 32 k-points) on 16 vCPUs, summing to 52 min.", "Our DFT code, r²SCAN DFPT permittivity and Born charges with their ground state (20 atoms, 72 k-points, further k-points of its own for the field's response): 30 s on 16 vCPUs (AMD EPYC).", "phonopy, phonon spectrum and thermal properties from given force constants (20 atoms): 5 s on 4 vCPUs (AMD EPYC).", "phonopy, phonon density of states from given force constants (20 atoms): 3 s on 4 vCPUs (AMD EPYC).", "phonopy, phonon dispersion from given force constants (20 atoms): 2 s on 4 vCPUs (AMD EPYC).", "Together these used 20 vCPU-hours."]}}